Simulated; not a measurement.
{"formula": "Nb6SbTe", "space_group": "Pm-3", "property": "surface energy and work function", "of": {"face": "(1 0 0)", "terminations": ["half a plane of Nb, with Nb2Sb at 1.32 Å beneath it as cut", "half a plane of Nb, with Nb2Te at 1.32 Å beneath it as cut"]}, "method": {"name": "r²SCAN on a slab", "program": "dft", "known_error": "In our r²SCAN tests, work functions were 0.2 eV too low on average and up to 0.7 (37 faces of 16 crystals), and five elements' mean surface energies within 21% of measurement; compounds' are untested."}, "notes": ["The surface stress is rough: in our test on one face of a metal, it went from 0.8 to 1.9 N/m with the mesh and the thickness.", "The cut leaves half of one plane on each side, and a face that ends in a whole plane can have very different values.", "The cut breaks 32.4 Nb–Nb (2.64 to 3.23 Å), 10.8 Nb–Sb (2.95 Å) and 10.8 Nb–Te (2.95 Å) bonds per nm², for the two new faces together.", "The slab's two sides differ, so its energy and stress are their means, and any pair of numbers is in the order of the terminations.", "The slab is bare and stoichiometric. A learned potential (PET-OMat) chose its cut and starting positions, from which r²SCAN relaxed it, with its middle held. A reconstruction may have been missed, and no other thickness was tried.", "The values leave out spin–orbit coupling."], "structure": {"cell": {"a": 5.272}, "sites": [["Nb", "6f", 0.2501, 0, 0.5], ["Sb", "1a", 0, 0, 0], ["Te", "1b", 0.5, 0.5, 0.5]], "relaxed_in": "r²SCAN", "starting_structure": "a guess, made by putting other elements into another crystal's structure, and relaxing or resizing it with learned potentials", "slab": {"atoms": 48, "thickness_A": 15.8, "surface_cell": {"a": 7.46, "b": 7.46, "gamma": 90.0}}}, "values": {"mean_surface_energy_J_per_m2": 2.08, "work_function_eV": [3.78, 3.66], "mean_tensile_surface_stress_averaged_over_directions_N_per_m": 2.0, "outer_atoms_move_out_from_slab_middle_A": [{"Nb": -0.22}, {"Nb": -0.28}]}, "ground_state": {"method": "r²SCAN", "program": "dft", "energy_above_hull_meV_per_atom": 1, "magnetic_order": "none"}, "notes_on_the_results": {"notes": ["Another cut of this face gives 2.09 J/m², as the mean of its two sides.", "Another cut of this face gives 2.02 J/m²."]}, "run_times": {"this_property": ["The learned potential PET-OMat, first guess at the structure, which DFT may not use (8 atoms): 13 s on 4 vCPUs (AMD EPYC).", "The learned potential PET-OMat, screening and relaxations of candidate slabs, 3 runs (at most 112 atoms): from 53 s (1 face) to 2.4 min (9 faces) on 16 vCPUs (AMD EPYC), summing to 4.7 min.", "r²SCAN relaxation in a fixed cell, 8 runs (cell with vacuum): from 19 s (32 atoms, 25 k-points, 6 steps) to 3.4 min (48 atoms, 28 k-points, 7 steps) on 16 vCPUs, summing to 10 min.", "r²SCAN single point, 13 runs: from 25 s (16 atoms, 792 k-points) to 3.8 min (64 atoms, 40 k-points, cell with vacuum) on 16 vCPUs, summing to 18 min.", "r²SCAN single point, 3 runs (8 atoms): from 60 s (1,573 k-points) to 3.0 min (1,408 k-points) on 4 vCPUs (Intel Xeon), summing to 5.8 min.", "Together these used 9.2 vCPU-hours.", "These runs were for 8 cuts of its faces together."]}}